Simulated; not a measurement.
{"formula": "K2CdNiF6", "space_group": "Fm-3m", "property": "refractive index and optical absorption", "method": {"name": "r²SCAN+U by independent particles, moved to HSE06's gap, without excitons, local fields, phonons or spin–orbit coupling", "program": "dft", "known_error": "We have no test on magnets, and in our tests on 54 other crystals with direct gaps over 1.2 eV, it missed the refractive index measured below the gap by 3% on average."}, "notes": ["In a magnet one shift for all transitions is crude, and those within an ion's own shell, which colour many such crystals, are missing. Its magnetic order, with its orbitals, has less symmetry than the given structure, and so adds to any difference between polarisations. Domains, or warmth, would average that part out.", "The onsets share the error of HSE06's gap. In our tests on 44 magnetic insulators of 3d metals, HSE06 missed the measured gap, mostly an edge of absorption, by 0.7 eV on average, and was usually too wide.", "The remaining notes are on the crystal's structure and ground state.", "In our tests on five chlorides and bromides, the gap in r²SCAN with a U was up to 1.5 eV too narrow. We have tested no fluoride, whose gap may be several eV too narrow.", "r²SCAN+U can choose the wrong magnetic order, or give one to a crystal that really has none."], "caution": "The crystal's structure or ground state is in some doubt; see the notes after the results.", "structure": {"cell": {"a": 8.383}, "sites": [["K", "8c", 0.25, 0.25, 0.25], ["Cd", "4a", 0, 0, 0], ["Ni", "4b", 0.5, 0.5, 0.5], ["F", "24e", 0.2618, 0, 0]], "relaxed_in": "r²SCAN+U (U = 2.4 eV on Ni)", "starting_structure": "a guess, made by putting other elements into a known structure and scaling its cell"}, "values": {"refractive_index_at_long_wavelengths": 1.49, "electronic_permittivity": 2.22, "refractive_index_at_589_nm": 1.5, "abbe_number": 72, "onset_of_direct_absorption_at_1_per_μm_eV": 6.2, "onset_above_band_gap_eV": 0.88, "onset_of_direct_absorption_at_10_per_μm_eV": 7.07, "direct_absorption_at_589_nm_per_μm": 0, "efficiency_of_an_ideal_solar_cell_0.5_μm_thick_by_direct_absorption_percent": 0.0}, "ground_state": {"method": "r²SCAN+U", "program": "dft", "energy_above_hull_meV_per_atom": 13, "magnetic_order": "antiferromagnetic"}, "notes_on_the_results": {"notes": ["Every transition is moved up by 1.16 eV, which makes the least direct gap 5.31 eV, as in HSE06. That is also its band gap.", "The transition across r²SCAN+U's least direct gap is forbidden or nearly so: its Kane energy 2|p|²/m is under 0.01 eV. The first transition at that point whose mean Kane energy is 1 eV or more lies 2.28 eV higher.", "Direct absorption that is under 1 per μm, but can still matter in a thick piece, begins at the least direct gap of 5.31 eV.", "Some polarisation reaches 1 per μm at 6.16 eV, and at 6.25 eV all of them do, a spread of 0.09 eV.", "Up to 12 eV, the mean ε₂, smoothed by 0.1 eV, has peaks of 0.37 at 6.9 eV, 1.8 at 8.0 eV and 1.2 at 10.0 eV.", "The remaining notes are on the crystal's structure and ground state.", "In rougher runs, whose k-points may differ, another magnetic order lies only 1.1 meV per Ni above the one that is given, and has a gap in r²SCAN+U that is about 0.3 eV wider."]}, "run_times": {"this_property": ["HSE06 single point with band energies (20 atoms, 32 k-points, bands at 2 k-points, spin-polarised): 65 s on 16 vCPUs (Intel Xeon).", "r²SCAN+U single point with independent-particle optics (20 atoms, 216 k-points, 171 bands, k·p interpolation between the k-points, spin-polarised): 86 s on 16 vCPUs (Intel Xeon).", "r²SCAN+U single point with independent-particle optics (20 atoms, 216 k-points, 1 k-point for the optics, 46 empty bands, spin-polarised): 69 s on 16 vCPUs (Intel Xeon).", "Together these used 59 vCPU-minutes."]}}